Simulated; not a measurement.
{"formula": "NaV2O5", "space_group": "Pmmn", "property": "the electronic and static permittivities, Born charges and optical vibrations at Γ", "method": {"name": "the dielectric response, starting from the crystal as relaxed in HSE06", "program": "our DFT code", "as_run": ["Our DFT code calculated the response to a field and the vibrations at Γ by perturbation theory in HSE06, for the relaxed crystal, in its magnetic order and averaged over that order's domains. The force constants come from a coarser k-mesh than usual, on which soft polar vibrations come out too soft."], "in_general": "Perturbation theory gives the electronic permittivity and, except in most magnets, the Born charges. Where it can't take the ground state's functional, another stands in. Harmonic vibrations give the ions' part. Against measurements, r²SCAN's electronic permittivity was typically 5% off (HSE06's 2%), at worst 31% high or 66% low, and the top frequency 3%. Across 120 crystals, r²SCAN's static permittivity was typically 4% off below 20, and 21% above. Our DFT code gives the electrons' response and force constants. A repeat uses VASP. Our own scripts take slopes where runs give only forces or Berry phases, impose symmetry and sum rules, find the modes, and apply Gonze and Lee's formulas."}, "caution": "Some of these results are doubtful; see the notes after them.", "structure": {"origin_choice": 2, "cell": {"a": 3.579, "b": 11.216, "c": 5}, "sites": [["Na", "2a", 0.25, 0.25, 0.1272], ["V", "4e", 0.25, 0.6, 0.401], ["O", "2b", 0.25, 0.75, 0.5299], ["O", "4e", 0.25, 0.0717, 0.4823], ["O", "4e", 0.25, 0.619, 0.0856]], "relaxed_in": "HSE06", "starting_structure": "a measured one from the Crystallography Open Database"}, "values": {"electronic_permittivity": null, "static_permittivity": null, "refractive_index": null, "birefringence": null, "lowest_optical_vibration_at_Γ_in_cm⁻¹": null, "highest_vibration_at_Γ_without_the_longitudinal_shift_in_cm⁻¹": null, "highest_vibration_at_Γ_with_the_longitudinal_shift_in_cm⁻¹": null}, "notes_on_the_results": {"notes": ["Our DFT code calculated the response to a field and the vibrations at Γ by perturbation theory in HSE06, for the relaxed crystal, in its magnetic order and averaged over that order's domains. The force constants come from a coarser k-mesh than usual, on which soft polar vibrations come out too soft.", "This tool's values are printed only as calculated, and are too unsure to count as results. The response to a field didn't converge with the k-points of our usual mesh, and a run on a finer one gave no result. It has a soft vibration that may be polar, which may need a finer k-mesh than is used for a cell of this size.", "Electronic permittivity ε∞, with the ions held: 3.90 along a, 42.36 along b and 3.07 along c, with a mean of 16.44. Well below the gap and above the vibrations, the mean gives a refractive index of 4.055, and the birefringence is 4.757.", "Born charges in e, as means over directions: Na −0.07 (principal values −2.75, +1.09 and +1.45), V −2.43 (principal values −16.17, +4.25 and +4.64), O1 +16.82 (principal values −1.01, −0.87 and +52.33), O2 −5.83 (principal values −15.37, −3.68 and +1.55), O3 −0.11 (principal values −6.00, −0.68 and +6.34).", "The static permittivity is too unsure to count as a result. A vibration at Γ is imaginary, at 1674i cm⁻¹, so in HSE06 the crystal would distort, unless zero-point motion or heat holds it. The ions' response holds only at a minimum. Moving the atoms along the vibration at 1674i cm⁻¹ would lower the space group to Pmn2_1. From the electrons and the real vibrations alone, the static permittivity would be 8.74 along a, 49.9 along b and 6.12 along c, with a mean of 21.6.", "Optical vibrations at Γ, without the longitudinal shift, run from 1674i to 1058 cm⁻¹, and number 45. Other imaginary ones lie at 479i cm⁻¹. The lowest one's kinetic energy is 92% O, and the highest one's 74% O and 26% V. With the field that a long polar wave brings, the highest frequency in any direction is 1110 cm⁻¹.", "By site, the lowest vibration's kinetic energy is 74% O1 and 11% O2."], "on_the_method": {"caveats": ["This tool's values are printed only as calculated, and are too unsure to count as results. The response to a field didn't converge with the k-points of our usual mesh, and a run on a finer one gave no result. It has a soft vibration that may be polar, which may need a finer k-mesh than is used for a cell of this size.", "The static permittivity is too unsure to count as a result. A vibration at Γ is imaginary, at 1674i cm⁻¹, so in HSE06 the crystal would distort, unless zero-point motion or heat holds it.", "Other imaginary ones lie at 479i cm⁻¹."]}}, "run_times": {"this_calculation": ["Our DFT code, HSE06 DFPT Γ-point phonons with their ground state (32 atoms, 12 k-points, spin-polarised): 3.5 h on 32 vCPUs (AMD EPYC).", "Our DFT code, HSE06 single point (32 atoms, 18 k-points, spin-polarised): 6.3 min on 16 vCPUs (AMD EPYC).", "Our DFT code, HSE06 DFPT permittivity and Born charges with their ground state (32 atoms, 18 k-points, spin-polarised): 87 min on 32 vCPUs (AMD EPYC).", "Our DFT code, HSE06 DFPT permittivity and Born charges with their ground state, unfinished (32 atoms, 84 k-points, spin-polarised): 18 h on 32 vCPUs (Intel Xeon).", "Together these used 732 vCPU-hours."]}}